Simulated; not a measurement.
{"formula": "Re2O4Cl5", "space_group": "P-1", "property": "electric field gradients and quadrupole couplings", "method": {"name": "r²SCAN+rVV10", "program": "dft", "known_error": "In our tests on 74 crystals, none a known magnet or with a U, 83 quadrupole couplings lay typically 10% from the measured ones, but small ones can be far off, and in four salts with nearly degenerate d orbitals Fe's Mössbauer splittings were mostly 1.6 to 3 times too large."}, "notes": ["The gradients are for atoms at rest. Vzz is the tensor's principal value of largest size. A coupling is the size of eQVzz/h, for the isotope's tabulated quadrupole moment Q (Stone, IAEA, INDC(NDS)-0833, 2021). A site's number counts its element's sites in the structure's order. The gradients are calculated with harder PAW data than usual, which can change the gradients at elements other than Re by about a tenth.", "Spin–orbit coupling is left out, which can move the gradients at and beside Re. In our tests it moved some heavy elements' by next to nothing, and Bi's in Bi₂Se₃ by over half.", "The gradients are those of the magnetic state, whose order, uneven filling of the orbitals or slight distortion can give a site a gradient or an asymmetry that the structure's symmetry forbids. Where it makes a site's atoms differ, the largest is given. An NQR line leaves out the hyperfine field of that order, which would split it.", "The remaining notes are on the crystal's structure and ground state.", "r²SCAN+rVV10 can choose the wrong magnetic order, or give one to a crystal that really has none."], "caution": "Some of these results are doubtful; see the notes after them.", "values": {"sites": {"Re1": {"Vzz_1e21_V_per_m2": 41.5, "asymmetry": 0.06, "Vzz_axis": "towards a neighbouring O", "isotope": "187Re", "quadrupole_coupling_size_MHz": 1947, "highest_NQR_line_MHz": 584}, "Re2": {"Vzz_1e21_V_per_m2": 4.17, "asymmetry": 0.93, "Vzz_axis": "at 47° to its shortest bond (to O)", "isotope": "187Re", "quadrupole_coupling_size_MHz": 196, "highest_NQR_line_MHz": 52.3}, "O1": {"Vzz_1e21_V_per_m2": 4.13, "asymmetry": 0.94, "isotope": "17O", "quadrupole_coupling_size_MHz": 2.56, "highest_NQR_line_MHz": 0.683}, "O2": {"Vzz_1e21_V_per_m2": -4.94, "asymmetry": 0.75, "isotope": "17O", "quadrupole_coupling_size_MHz": 3.06, "highest_NQR_line_MHz": 0.844}, "O3": {"Vzz_1e21_V_per_m2": -3.6, "asymmetry": 0.19, "isotope": "17O", "quadrupole_coupling_size_MHz": 2.23, "highest_NQR_line_MHz": 0.664}, "O4": {"Vzz_1e21_V_per_m2": -3.98, "asymmetry": 0.97, "isotope": "17O", "quadrupole_coupling_size_MHz": 2.47, "highest_NQR_line_MHz": 0.656}, "Cl1": {"Vzz_1e21_V_per_m2": 18.3, "asymmetry": 0.31, "isotope": "35Cl", "quadrupole_coupling_size_MHz": 36.1, "highest_NQR_line_MHz": 18.3}, "Cl2": {"Vzz_1e21_V_per_m2": 18.4, "asymmetry": 0.31, "isotope": "35Cl", "quadrupole_coupling_size_MHz": 36.4, "highest_NQR_line_MHz": 18.5}, "Cl3": {"Vzz_1e21_V_per_m2": 18.4, "asymmetry": 0.29, "isotope": "35Cl", "quadrupole_coupling_size_MHz": 36.4, "highest_NQR_line_MHz": 18.5}, "Cl4": {"Vzz_1e21_V_per_m2": 18.6, "asymmetry": 0.26, "isotope": "35Cl", "quadrupole_coupling_size_MHz": 36.7, "highest_NQR_line_MHz": 18.6}, "Cl5": {"Vzz_1e21_V_per_m2": 17.3, "asymmetry": 0.05, "isotope": "35Cl", "quadrupole_coupling_size_MHz": 34.1, "highest_NQR_line_MHz": 17.0}}}, "structure": {"cell": {"a": 5.409, "b": 8.745, "c": 10.932, "alpha": 67.88, "beta": 79.45, "gamma": 78.21}, "sites": [["Re", "2i", 0.1594, 0.1048, 0.1915], ["Re", "2i", 0.2954, 0.598, 0.645], ["O", "2i", 0.0329, 0.5622, 0.6036], ["O", "2i", 0.2086, 0.7525, 0.713], ["O", "2i", 0.4177, 0.0107, 0.1262], ["O", "2i", 0.5006, 0.6645, 0.5056], ["Cl", "2i", 0.0666, 0.1125, 0.7019], ["Cl", "2i", 0.0944, 0.8037, 0.9754], ["Cl", "2i", 0.2596, 0.3713, 0.1158], ["Cl", "2i", 0.2797, 0.067, 0.3918], ["Cl", "2i", 0.4705, 0.3664, 0.7886]], "relaxed_in": "r²SCAN+rVV10", "starting_structure": "a calculated one from the Materials Project"}, "ground_state": {"method": "r²SCAN+rVV10", "program": "dft", "energy_above_hull_meV_per_atom": 4, "magnetic_order": "antiferromagnetic"}, "notes_on_the_results": {"notes": ["By Löwdin's projections, Re1's d orbitals hold 4.98 electrons, and dxy + dx²−y² − (dxz + dyz)/2 − dz² is +0.53, with z along the axis of Vzz; Re2's d orbitals hold 4.68 electrons, and dxy + dx²−y² − (dxz + dyz)/2 − dz² is −0.03, with z along the axis of Vzz. These counts move charge from anions to cations, so they compare only between sites with like neighbours, and to about 0.03 electron. A positive imbalance makes Vzz more positive, but uneven p orbitals, which aren't counted, often outweigh it.", "Where the asymmetry is near 1, Vzz's sign and axis say little.", "The remaining notes are on the crystal's structure and ground state.", "Where a spin is spread over several atoms, as here, the gap in r²SCAN+rVV10 was typically about half of HSE06's in our tests."]}, "run_times": {"this_property": ["r²SCAN+rVV10 single point with electric field gradients (44 atoms, 48 k-points, spin-polarised, 800 eV cutoff): 6.5 min on 16 vCPUs (Intel Xeon).", "r²SCAN+rVV10 single point (44 atoms, 48 k-points, spin-polarised): 3.8 min on 16 vCPUs (Intel Xeon).", "Together these used 2.8 vCPU-hours."]}}